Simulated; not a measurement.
{"subject": "A step of wet etching: the Ti–O bond of Ti(OH)₃–OTi(OH)₃, attacked in water by H₃O⁺ (hydrolysis), with 2 further water molecules", "context": "The cluster is a free molecule that stands for one site of TiO₂, with no lattice to hold it. A metal starts with at most four neighbours here, fewer than it has in many solids, and so may react far more easily than its film. Its levels include its uptake of water, which is taken to be fast, so they aren't like for like with a nonmetal's. It can take up only the case's own few waters, which it shares with any second metal, so it may still have too few. The etchant is met in acid baths. Clusters and etchants are crossed systematically, so this needn't be a workable etch, and one step's rate isn't a film's etch rate.", "cluster_smiles": "[OH][Ti]([OH])([OH])[O:2][Ti:1]([OH])([OH])[OH]", "etchant_smiles": "[OH3+:3]", "numbered_atoms": "1 is the centre, 2 leaves it, and 3 or an atom like it attacks. Protons on N, O, S and halogens are free to move, so the names are of the starting forms.", "total_charge": 1, "method": {"search": "A learned potential (OrbMol-v2), with a correction for the solvent that we fitted to DFT, searched at random for the complexes, intermediates and saddles, with protons passing directly or by way of the other molecules. It kept only paths on which the named etchant breaks the named bond, though a water may bind the centre too, and which leave the cluster's other bonds whole. So an attack by another of the molecules, on another bond or on a capping group may be faster. It also left out structures with a further bridge to a metal, which can be much lower. Most of that search ran on a quicker network that we taught to copy the potential, which then refined the lowest. A second search tried more of the waters on each metal, and other ways of sharing them and their protons, at the minima and saddles of the likelier paths, and a third did so again at those that then seemed to decide the barrier. DFT converged those that seemed clearly lower, and ωB97M-V chose among them. B3LYP-D4 binds each of a metal's ligands about 10 kJ/mol more weakly than ωB97M-V. That, and its liking for H₃O⁺, were then allowed for in choosing those forms, the paths and the side wells. All structures are closed shells, so no path by way of radicals, or of the solid's own electrons and holes, was searched.", "structures_and_vibrations": "B3LYP-D4 in PySCF, in a C-PCM continuum of water with SMD's radii (but at least 2 Å for metals), then converged the lowest candidates, followed each saddle downhill to both its ends by relaxations in short steps, and gave the vibrations, by differences of its forces. Its basis is def2-SVP on H to F, and def2-TZVP on heavier atoms without the main groups' f functions, with diffuse functions on N, chalcogens and halogens. Every structure, vibration and energy here is from DFT or beyond. ", "energies": "Final energies are single points by PySCF, in the def2-TZVPD basis with density fitting, in SMD's continuum of water at 25 °C, with SMD18's radii for Br and I and at least 2 Å for each metal. Elements past Kr have def2's scalar-relativistic core potentials, and there is no other relativity, no spin–orbit coupling and no counterpoise correction. The second continuum is C-PCM, with 1.2 times the van der Waals radii (1.32 Å for H, and at least 2.4 Å for metals) and no surface tensions. The values in a vacuum are on the same structures. There most ions with two or more negative charges don't bind their last electrons, which only the basis holds in. CCSD(T) is a composite estimate of its basis limit in a vacuum, with ωB97M-V's solvation energy added: Hartree–Fock in quadruple zeta, MP2's correlation extrapolated from triple and quadruple zeta (both by PySCF), and Psi4's DLPNO-CCSD(T) less its local MP2 in triple zeta, with its normal cut-offs, but for a tight one on pairs and looser ones on triples. The bases are jun-cc-pV(n+d)Z for H, B to F and Al to Cl, cc-pwCVnZ for the d block, and aug-cc-pwCVnZ less its highest diffuse shell for the heavier p block, with core potentials from Cu on. The d block's outer cores and the heavier p block's d shells are correlated, and other cores are frozen. On 14 small reactions of ours, the local approximation was 0.014 eV (0.6% of their mean size) from canonical CCSD(T) on average, and at most 0.04 eV (3%), and bound every complex a little too weakly.", "charges_and_bond_orders": "Charges, Wiberg's bond orders (both in intrinsic atomic orbitals) and frontier levels are ωB97M-V's in SMD. Atoms are numbered by their lines in that point's own structure, and angles are in degrees.", "free_energies": "A free energy adds to each method's energy the zero-point and thermal terms of a rigid rotor and harmonic oscillator, with Grimme's free-rotor entropy for soft modes, at 1 mol/L. Each state is the lowest arrangement that was found for it, with no symmetry number or entropy of conformers, so values are for one bond. Changes of conformer and of hydrogen bonds, the moves of protons away from an intermediate's centre or within the reactants' and products' complexes, and a metal's uptake of water are all taken to be fast.", "barriers_and_rates": "The barrier is the largest rise in free energy along the path, from the separate reactants, their complex, or any intermediate that is reached before that rise's top. B3LYP-D4, with estimated thermal terms, judges which minima off the path are so reached. But where such a minimum seemed deep enough to raise the barrier, and its way in lay within about 30 kJ/mol of that top, ωB97M-V at 25 °C settles it for all methods. Every method's barrier is along the path that is lowest by ωB97M-V, which needn't be its own lowest. Rates are Eyring's, with no tunnelling or recrossing. The continuum is that of pure water at 25 °C at every temperature, which is a rough stand-in for a hot or concentrated bath, and its own entropy is counted in the energy. Bringing molecules together costs a gas's entropy here, so a barrier from the separate reactants probably grows too fast with temperature, by roughly 15 kJ/mol in 100 K, and these rates give no reliable activation energy."}, "known_errors": "These calculations missed their check against measurements, in every method. On 31 measured rates of molecules in water, ωB97M-V's barriers are 13 kJ/mol (17%) off on average, which is over a hundredfold in rate. It orders 49 of 53 clearly different pairs of molecules' rates rightly, but its differences are about as far off as the measured ones are large. Against 19 etch rates of Si, Ge and their compounds, each taken as one site's barrier, it's 27 kJ/mol (30%) off, and orders only 16 of 21 clear pairs rightly, so it doesn't predict selectivities. Its 22 activation energies are 30 kJ/mol (51%) too low on average. No molecule tested an oxidation, fluoride's attack on Si, or any bond of Si or Ge but Si–O, and nothing tested HfO₂, ZrO₂, a low-k film or any III–V compound but AlN. For metals, ωB97M-V's barriers are 15 kJ/mol (29%) too low on average for eight exchanges on dissolved Al and Ga. Against nine etch rates of metals' oxides they are 44 (54%) too low, and order only 8 of 14 clear pairs rightly. Water's own path also runs in such a bath, so a barrier above water's doesn't mean that this etchant slows the step. In our own tests, three new searches in place of the one, with an earlier and less thorough way of following them up, moved 102 barriers by 4 kJ/mol (6%) on average, 13 of them by over 10, and by at most 26. Converging and vibrating the structures again in a triple-zeta basis on every atom moved 21 smaller cases' barriers by 1.2 kJ/mol (1.4%) on average, and by at most 4. The forces leave out the grid's response. Adding it, on a finer grid, moved 34 structures' free energies by 0.3 kJ/mol on average (0.4% of a typical barrier), and by at most 3.", "separate_reactants": {"about": "The zero of every level is the cluster alone at 1 mol/L, and the etchant together with its waters at 1 mol/L, each in the continuum. Its metal has taken up no more water there, so the other levels include any that it then binds.", "cluster": {"centre": "Ti6", "centre's_charge": 1.53, "centre's_neighbours": [{"atoms": "Ti6–O5", "group": "O(Ti), which leaves", "length_ang": 1.803, "bond_order": 0.99, "charge": -0.75, "hydrogen_bonds_accepted": 0}, {"atoms": "Ti6–O7", "group": "OH", "length_ang": 1.813, "bond_order": 0.99, "charge": -0.79, "hydrogen_bonds_accepted": 0, "angle_from_the_leaving_atom": 113}, {"atoms": "Ti6–O8", "group": "OH", "length_ang": 1.843, "bond_order": 0.87, "charge": -0.8, "hydrogen_bonds_accepted": 1, "angle_from_the_leaving_atom": 102}, {"atoms": "Ti6–O9", "group": "OH", "length_ang": 1.822, "bond_order": 0.96, "charge": -0.8, "hydrogen_bonds_accepted": 0, "angle_from_the_leaving_atom": 112}], "highest_filled_eV": -11.124, "lowest_empty_eV": 0.459}, "etchant_with_its_waters": {"molecules": "H₃O⁺ + 2 H₂O", "highest_filled_eV": -12.399}}, "mechanism": "hydrolysis, in which the metal's uptake of water isn't counted as a step of its own", "lowest_path_found": [{"point": "the reactants' complex", "molecules": "Ti₂H₁₁O₉⁺ + H₂O", "free_energy_at_25_C_kJ_per_mol": {"ωB97M-V": -26.6, "PBE0-D3(BJ)": -16.6, "r²SCAN-D4": -23.3, "LC-ωPBE-D3(BJ)": -21.3, "ωB97M-V in C-PCM": -36.4}, "energy_without_thermal_terms_by_ωB97M-V_kJ_per_mol": -96.1, "centre": "Ti6", "centre's_charge": 1.53, "centre's_neighbours": [{"atoms": "Ti6–O5", "group": "O(Ti), which leaves", "length_ang": 1.777, "bond_order": 1.07, "charge": -0.71, "hydrogen_bonds_accepted": 0}, {"atoms": "Ti6–O7", "group": "OH", "length_ang": 1.804, "bond_order": 1.03, "charge": -0.77, "hydrogen_bonds_accepted": 0, "angle_from_the_leaving_atom": 113}, {"atoms": "Ti6–O8", "group": "OH", "length_ang": 1.847, "bond_order": 0.86, "charge": -0.79, "hydrogen_bonds_accepted": 1, "angle_from_the_leaving_atom": 108}, {"atoms": "Ti6–O9", "group": "OH", "length_ang": 1.852, "bond_order": 0.84, "charge": -0.8, "hydrogen_bonds_accepted": 1, "angle_from_the_leaving_atom": 103}]}, {"point": "saddle 1", "what": "Between the two ends of its descents, Ti6–O5 breaks.", "unstable_mode_per_cm": "68i", "that_mode_mostly_changes": ["O5–Ti6"], "free_energy_at_25_C_kJ_per_mol": {"ωB97M-V": 5.2, "PBE0-D3(BJ)": 21.4, "r²SCAN-D4": 12.1, "LC-ωPBE-D3(BJ)": 12.9, "ωB97M-V in C-PCM": -5.9}, "energy_without_thermal_terms_by_ωB97M-V_kJ_per_mol": -59.5, "centre": "Ti6", "centre's_charge": 1.55, "centre's_neighbours": [{"atoms": "Ti6–O5", "group": "OH(Ti), which leaves", "length_ang": 3.054, "bond_order": 0.04, "charge": -0.75, "hydrogen_bonds_accepted": 0}, {"atoms": "Ti6–O7", "group": "OH", "length_ang": 1.845, "bond_order": 0.86, "charge": -0.78, "hydrogen_bonds_accepted": 1, "angle_from_the_leaving_atom": 75}, {"atoms": "Ti6–O8", "group": "OH", "length_ang": 1.811, "bond_order": 0.99, "charge": -0.78, "hydrogen_bonds_accepted": 0, "angle_from_the_leaving_atom": 71}, {"atoms": "Ti6–O9", "group": "OH", "length_ang": 1.854, "bond_order": 0.83, "charge": -0.79, "hydrogen_bonds_accepted": 1, "angle_from_the_leaving_atom": 72}, {"atoms": "Ti6–O10", "group": "OH", "length_ang": 1.791, "bond_order": 1.09, "charge": -0.73, "hydrogen_bonds_accepted": 0, "angle_from_the_leaving_atom": 177}]}, {"point": "the products' complex", "molecules": "TiH₉O₆⁺ + TiH₄O₄", "free_energy_at_25_C_kJ_per_mol": {"ωB97M-V": 2.3, "PBE0-D3(BJ)": 16.0, "r²SCAN-D4": 9.6, "LC-ωPBE-D3(BJ)": 8.5, "ωB97M-V in C-PCM": -1.5}, "energy_without_thermal_terms_by_ωB97M-V_kJ_per_mol": -63.1, "centre": "Ti6", "centre's_charge": 1.57, "centre's_neighbours": [{"atoms": "Ti6–O5", "group": "OH(Ti), which leaves", "length_ang": 5.811, "bond_order": 0, "charge": -0.76, "hydrogen_bonds_accepted": 0}, {"atoms": "Ti6–O7", "group": "OH", "length_ang": 1.789, "bond_order": 1.08, "charge": -0.73, "hydrogen_bonds_accepted": 0}, {"atoms": "Ti6–O9", "group": "OH", "length_ang": 1.837, "bond_order": 0.88, "charge": -0.78, "hydrogen_bonds_accepted": 1}, {"atoms": "Ti6–O10", "group": "OH", "length_ang": 1.826, "bond_order": 0.94, "charge": -0.76, "hydrogen_bonds_accepted": 1}, {"atoms": "Ti6–O11", "group": "OH", "length_ang": 1.831, "bond_order": 0.9, "charge": -0.77, "hydrogen_bonds_accepted": 1}]}], "barrier": {"at_25_C_kJ_per_mol": {"ωB97M-V": 31.9, "PBE0-D3(BJ)": 38.0, "r²SCAN-D4": 35.4, "LC-ωPBE-D3(BJ)": 34.2, "ωB97M-V in C-PCM": 34.9}, "range_over_the_methods_kJ_per_mol": 6.1, "that_range_as_percent_of_ωB97M-V's_barrier": 19, "by_ωB97M-V_it_runs": "from the reactants' complex to saddle 1", "its_parts_by_ωB97M-V_kJ_per_mol": {"energy_in_a_vacuum": 21.3, "the_continuum": 15.3, "zero_point_energy": -6.3, "thermal_enthalpy": -1.2, "minus_T_times_entropy": 2.7}, "the_same_rise_by_the_structures'_B3LYP-D4_kJ_per_mol": 41.9}, "rates": [{"celsius": 25, "barrier_by_ωB97M-V_kJ_per_mol": 31.9, "log10_of_the_rate_per_second_with_1_mol_per_L_of_etchant": {"ωB97M-V": 7.2, "PBE0-D3(BJ)": 6.1, "r²SCAN-D4": 6.6, "LC-ωPBE-D3(BJ)": 6.8, "ωB97M-V in C-PCM": 6.7}}, {"celsius": 80, "barrier_by_ωB97M-V_kJ_per_mol": 32.1, "log10_of_the_rate_per_second_with_1_mol_per_L_of_etchant": {"ωB97M-V": 8.1, "PBE0-D3(BJ)": 7.2, "r²SCAN-D4": 7.6, "LC-ωPBE-D3(BJ)": 7.8, "ωB97M-V in C-PCM": 7.7}}, {"celsius": 160, "barrier_by_ωB97M-V_kJ_per_mol": 32.5, "log10_of_the_rate_per_second_with_1_mol_per_L_of_etchant": {"ωB97M-V": 9.0, "PBE0-D3(BJ)": 7.4, "r²SCAN-D4": 8.6, "LC-ωPBE-D3(BJ)": 8.5, "ωB97M-V in C-PCM": 8.8}}], "net_reaction": {"about": "That bond's reaction with the neutral reagent, between separate molecules in the continuum with no explicit water, each at 1 mol/L but for water, which is pure. Against eight measured equilibria, ωB97M-V's net reactions are 28 kJ/mol (109%) too favourable for the four in which HF replaces a borate's OH, and 6 (47%) off on average for the rest.", "smiles": "O + [OH][Ti]([OH])([OH])[O][Ti]([OH])([OH])[OH] >> [OH][Ti]([OH])([OH])[OH] + [OH][Ti]([OH])([OH])[OH]", "free_energy_at_25_C_kJ_per_mol": {"ωB97M-V": 10.6, "PBE0-D3(BJ)": 14.3, "r²SCAN-D4": 14.1, "LC-ωPBE-D3(BJ)": 12.0, "CCSD(T)": 25.3, "ωB97M-V in C-PCM": 9.7}, "energy_without_thermal_terms_by_ωB97M-V_kJ_per_mol": 41.7}, "starts_in_the_search": 11370, "series": ["M(OH)₃–OM(OH)₃, in which what changes is the element M", "Ti(OH)₃–OTi(OH)₃ with each etchant"], "structures_ang": {"the separate cluster": ["O -1.790 0.089 1.139", "Ti -1.067 1.429 0.166", "O -0.587 2.858 1.194", "O -2.197 2.038 -1.131", "O 0.405 0.627 -0.563", "Ti 1.207 -0.985 -0.468", "O 2.856 -0.917 0.282", "O 0.030 -1.947 0.574", "O 1.415 -1.752 -2.107", "H -1.312 -0.775 1.121", "H -0.229 2.789 2.094", "H -2.827 1.477 -1.610", "H 3.134 -0.312 0.989", "H 0.258 -2.747 1.076", "H 0.703 -1.872 -2.757"], "the reactants' complex": ["O -0.602 1.404 -0.973", "Ti -1.440 -0.162 0.192", "O -2.985 0.165 -1.326", "O -2.169 1.078 1.299", "O 0.167 -0.428 1.072", "Ti 1.904 -0.754 0.881", "O 2.555 -1.900 2.113", "O 2.786 0.868 0.948", "O 2.021 -1.460 -0.827", "O -0.574 -1.257 -1.512", "O -2.395 -1.633 0.646", "O 1.133 2.921 0.260", "H 0.048 2.013 -0.493", "H -2.750 0.709 -2.096", "H -1.793 1.947 1.514", "H -0.174 1.137 -1.802", "H 3.652 0.998 1.368", "H 2.573 -2.224 -1.059", "H -1.012 -2.092 -1.737", "H 0.392 -1.463 -1.391", "H 0.761 3.326 1.059", "H -2.540 -2.451 0.145", "H -3.424 -0.627 -1.676", "H 2.072 -2.372 2.812", "H 1.793 2.258 0.584"], "saddle 1": ["O -3.109 0.315 -0.296", "Ti -1.397 0.841 -0.653", "O 0.595 0.982 -1.495", "O -1.651 2.617 -0.985", "O -0.647 0.875 1.019", "Ti 1.804 -0.760 1.821", "O 2.326 0.179 0.321", "O 1.322 0.312 3.199", "O 0.464 -1.946 1.335", "O 3.203 -1.731 2.376", "O -1.797 0.481 -2.816", "O -0.880 -1.249 -0.825", "H -1.123 0.490 1.772", "H 0.568 -2.903 1.464", "H -1.949 2.973 -1.838", "H 3.250 0.182 0.020", "H -3.347 -0.613 -0.136", "H 1.297 0.682 -0.846", "H -0.359 -1.575 -0.034", "H 0.839 1.882 -1.764", "H 0.781 1.114 3.111", "H -2.426 -0.231 -3.018", "H -1.014 0.307 -3.365", "H -0.385 -1.515 -1.616", "H 3.636 -1.712 3.246"], "the products' complex": ["O -1.630 0.279 0.828", "Ti -1.431 -1.630 -0.171", "O 0.530 -1.570 0.798", "O -0.394 -0.398 -1.620", "O -2.130 -2.389 1.335", "Ti 1.644 1.925 0.376", "O 2.838 3.247 0.535", "O -0.805 -3.117 -1.041", "O 1.907 0.965 -1.168", "O 1.700 0.701 1.730", "O -0.097 2.491 0.355", "O -2.965 -1.292 -1.108", "H -1.703 0.249 1.795", "H 0.934 -0.757 1.194", "H 2.344 1.317 -1.961", "H 2.751 4.213 0.479", "H 0.482 0.041 -1.461", "H -1.601 -2.601 2.121", "H 2.397 0.617 2.402", "H -0.949 0.256 -2.072", "H -0.377 -3.048 -1.909", "H -0.465 3.043 -0.356", "H -1.107 1.091 0.608", "H 1.241 -2.026 0.323", "H -3.113 -1.607 -2.013"]}, "run_times": ["search by a learned potential (OrbMol-v2) plus a model of solvation (25 atoms): 654 s on 32 vCPUs (AMD EPYC).", "convergence of saddles, with the descents to their ends, by B3LYP-D4 in C-PCM water, in PySCF, 3 runs (25 atoms): 753 to 874 s each on 8 vCPUs (AMD EPYC, Intel Xeon).", "relaxation of the lowest candidates by B3LYP-D4 in C-PCM water, in PySCF, 6 runs (15 to 25 atoms): 116 to 653 s each on 8 vCPUs (AMD EPYC, Intel Xeon).", "search by a learned potential (OrbMol-v2) plus a model of solvation, 5 runs (10 to 25 atoms): 83 to 698 s each on 16 vCPUs (AMD EPYC, Intel Xeon).", "vibrations by B3LYP-D4 in C-PCM water, in PySCF, 5 runs (15 to 25 atoms): 313 to 1,707 s each on 16 vCPUs (AMD EPYC, Intel Xeon).", "def2-TZVPD single points in PySCF, in four functionals in SMD water, and in ωB97M-V also in C-PCM and a vacuum, 7 runs (25 atoms): 793 to 1,088 s each on 8 vCPUs (AMD EPYC).", "relaxation of the lowest candidates by B3LYP-D4 in C-PCM water, in PySCF, 3 runs (3 to 10 atoms): 17 to 163 s each on 4 vCPUs (AMD EPYC, Intel Xeon).", "vibrations by B3LYP-D4 in C-PCM water, in PySCF, 3 runs (3 to 10 atoms): 7 to 149 s each on 4 vCPUs (AMD EPYC).", "search by a learned potential (OrbMol-v2) plus a model of solvation, 2 runs (3 to 9 atoms): 10 to 205 s each on 4 vCPUs (AMD EPYC, Intel Xeon).", "def2-TZVPD single points in PySCF, in four functionals in SMD water, and in ωB97M-V also in C-PCM and a vacuum, 4 runs (3 to 15 atoms): 18 to 500 s each on 4 vCPUs (AMD EPYC, Intel Xeon)."]}